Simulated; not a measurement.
{"formula": "Pt2HfIn", "space_group": "P6_3/mmc", "property": "plasma frequency and Fermi velocity", "method": {"name": "r²SCAN", "program": "The DFT code and BoltzTraP2 26.3.1", "known_error": "In our tests on 28 metals, its plasma frequencies missed the measured ones by 13% in the median and were mostly too high, most of all in the magnets Fe and FeSn, at 1.7 and 2.6 times the measured."}, "notes": ["BoltzTraP2 interpolated the bands from 135 irreducible k-points. The sums over the Fermi surface are at 300 K, without spin–orbit coupling. The plasma frequency is Drude's, unscreened. All electrons are taken to have one mean free path λ, which isn't calculated. Correlations that make electrons heavier are left out."], "values": {"plasma_frequency_eV": 4.54, "rms_fermi_velocity_1e5_m_per_s": 5.56, "resistivity_times_mean_free_path_1e-16_ohm_m2": 14.4, "lowest_plasma_frequency_eV": 3.54, "highest_plasma_frequency_eV": 4.96, "resistivity_times_mean_free_path_along_best_axis_1e-16_ohm_m2": 12.6, "resistivity_times_mean_free_path_along_worst_axis_1e-16_ohm_m2": 20.0}, "structure": {"cell": {"a": 4.465, "c": 8.577}, "sites": [["Pt", "4f", "1/3", "2/3", 0.5907], ["Hf", "2c", "1/3", "2/3", 0.25], ["In", "2a", 0, 0, 0]], "relaxed_in": "r²SCAN", "starting_structure": "a calculated one from the Alexandria database"}, "ground_state": {"method": "r²SCAN", "program": "dft", "energy_above_hull_meV_per_atom": 50, "magnetic_order": "none"}, "notes_on_the_results": {"notes": ["The plasma frequency is 4.96 eV in the ab plane and 3.54 along c, with a root mean square of 4.54. On their own k-mesh, these sums have 0.47 states per eV and atom at the Fermi level.", "The resistivity times λ is 12.6 × 10⁻¹⁶ Ω m² in the ab plane and 20.0 along c, with a harmonic mean of 14.4."]}, "run_times": {"this_property": ["r²SCAN single point with band energies, 2 runs (8 atoms, 405 k-points): 16 s (bands at 64 k-points) and 21 s (bands at 135 k-points) on 4 vCPUs (AMD EPYC).", "r²SCAN single point with band energies (8 atoms, 405 k-points, bands at 320 k-points): 13 s on 16 vCPUs (AMD EPYC).", "BoltzTraP2, band interpolation and Boltzmann transport, 2 runs (8 atoms, 4 bands): 6 s (135 irreducible k-points) and 9 s (64 irreducible k-points) on 4 vCPUs (AMD EPYC).", "Together these used 6.9 vCPU-minutes."]}}